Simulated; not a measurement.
{"formula": "V6O11F", "space_group": "P1", "property": "magnetic ground state among collinear orders", "method": {"name": "r²SCAN+U (U = 1 eV on V)", "program": "dft", "known_error": "On oxides and halides with a U in our tests, it told rightly whether a magnet has a net moment or is an antiferromagnet in 158 of 184, missed measured ordered moments by 0.3 μB on average, and gave an order to 10 of 11 that really have none. Its competing phases and elements may have used any of our builds. Put on one zero, their energies agreed within 0.13 meV per atom in nine of ten, but about one magnetic run in fifty ended in another state."}, "notes": ["The moments are spins alone, and a site's is that within a sphere whose radius is about 0.4 of its atom's shortest bond.", "A label such as V1 counts that element's sites, in the structure's order.", "In our tests on oxides, the gap in r²SCAN with a U missed measured ones by 0.5 eV on average, and was about as often too wide as too narrow."], "caution": "Some of these results are doubtful; see the notes after them.", "structure": {"cell": {"a": 4.498, "b": 5.392, "c": 7.488, "alpha": 86.65, "beta": 88.87, "gamma": 88.62}, "sites": [["V", "1a", 0, 0, 0], ["V", "1a", 0.0399, 0.6942, 0.3515], ["V", "1a", 0.0587, 0.3705, 0.6888], ["V", "1a", 0.5145, 0.191, 0.3235], ["V", "1a", 0.5199, 0.8444, 0.6759], ["V", "1a", 0.5252, 0.5064, 0.025], ["O", "1a", 0.2267, 0.7171, 0.1027], ["O", "1a", 0.2293, 0.3707, 0.448], ["O", "1a", 0.2124, 0.0518, 0.7769], ["O", "1a", 0.317, 0.2164, 0.1085], ["O", "1a", 0.3196, 0.8753, 0.4381], ["O", "1a", 0.3254, 0.5494, 0.7788], ["O", "1a", 0.7247, 0.8179, 0.9143], ["O", "1a", 0.7273, 0.4779, 0.2417], ["O", "1a", 0.8167, 0.9783, 0.2506], ["O", "1a", 0.8283, 0.6403, 0.5734], ["O", "1a", 0.8161, 0.3203, 0.9043], ["F", "1a", 0.7237, 0.1499, 0.5741]], "relaxed_in": "r²SCAN+U (U = 1 eV on V)", "starting_structure": "a calculated one from the Alexandria database"}, "values": {"magnetic_order": "antiferromagnetic", "kind_of_order_is_decided_in_this_method": false, "net_moment_μB_per_formula_unit": 0.0, "site_moments_μB": {"V1": [0.83, -0.83], "V2": [0.84, -0.84], "V3": [0.83, -0.83], "V4": [0.8, -0.8], "V5": [1.4, -1.4], "V6": [0.8, -0.8], "O1": [0.05, -0.05], "O2": [0.05, -0.05], "O3": [0.04, -0.04], "O5": [0.09, -0.09], "O6": [0.08, -0.08], "O7": [0.08, -0.08], "O9": [0.05, -0.05], "O10": [0.04, -0.04], "O11": [0.05, -0.05]}, "list_of_orders": [{"order": "parallel spins", "energy_meV_per_magnetic_atom": 0}, {"order": "the ground state's order (spins opposed in all of the V4–V6 pairs at 2.81 Å, none of the V1–V3 pairs at 2.99 Å, all of the V1–V2 pairs at 3.07 Å, none of the V5–V6 pairs at 3.08 Å, none of the V1–V6 pairs at 3.45 Å, all of the V1–V4 pairs at 3.57 Å and all of the V2–V6 pairs at 3.58 Å)", "energy_meV_per_magnetic_atom": 3.6}, {"order": "spins opposed in all of the V4–V6 pairs at 2.81 Å, none of the V1–V3 pairs at 2.99 Å, none of the V1–V2 pairs at 3.07 Å, all of the V5–V6 pairs at 3.08 Å, all of the V1–V6 pairs at 3.45 Å, none of the V1–V4 pairs at 3.57 Å and all of the V2–V6 pairs at 3.58 Å", "energy_meV_per_magnetic_atom": 5.8}]}, "ground_state": {"method": "r²SCAN+U", "program": "dft", "energy_above_hull_meV_per_atom": 7}, "notes_on_the_results": {"notes": ["The lowest orders lie so close that the rougher and the final runs rank them differently, so the kind of order isn't decided.", "By their coarse meshes of k-points, the list's energies can be several meV off.", "Spins are opposed in all of the V4–V6 pairs at 2.73 Å and in none of the V2–V3 pairs at 2.99 Å. The spins form (001) layers 2.6 Å apart, three up and three down.", "This is the lowest state found from 46 collinear starts. The list's distances and energies, per V, are from rougher runs with fewer k-points, on the structure relaxed from parallel spins. With the two compared states relaxed and with the full k-points, this state lies 1.1 meV per V below parallel spins. The list leaves out further states, from +6.1 up.", "The electrons with a U may settle in several states, and this is the lowest that a search found in this cell."]}}